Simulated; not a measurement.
{"property": "core-level binding energies and their shifts (XPS)", "molecule": "acetone", "molecule_name": "acetone", "structure_from": "One conformer of a single free molecule, which r²SCAN+rVV10 in our DFT code relaxed from the learned potential OrbMol's. Some such vapours are largely dimers, and some of these compounds may never have been made.", "series": ["Core levels of aldehydes and ketones, as free molecules, changing the groups on the carbonyl"], "definition": "A binding energy is the energy that takes one electron out of that atom's core shell, with the other electrons relaxed and the nuclei held, as in the main line of an X-ray photoelectron spectrum (XPS). It counts from the vacuum level. A shift is this line less the other, so that a positive one is a higher binding energy. Its initial-state part is the change in the depth of the shell's Kohn–Sham level without a hole, and its final-state part is the rest, which is negative where the hole is better screened. Satellites, multiplets and vibrations are left out.", "method": "Plane-wave PAW DFT in VASP 6.6.1, in r²SCAN, HSE06, RPBE and PBEsol, all on that one structure, with a cutoff of 450 eV, real-space projectors, Gaussian smearing of 0.05 eV and a cube 15 Å wide, with the Coulomb kernel cut off. The PAW files are C, O and H. Each energy is the difference of two self-consistent total energies, with and without the hole (ΔSCF). The hole is spherical and has no spin, and the rest of the core is frozen. The runs have no spin. The electron leaves the molecule. With a hole the bands' fillings are held, with few or no empty bands, so VASP's warnings of too few bands and of their order are expected. The energy is minimised until a step gains under 3 meV, or for at most 40 steps (twice, if those still gain over 30), in PBEsol from the ground state's orbitals, and then in each other functional from the last one's. That aims at the state which grows out of the ground state, though where the hole pulls an empty level down, electrons can drift into it. Charges are Bader's, from critic2, and count the hole's own. They're only a rough guide to a shift, since a hole makes its atom's basin swell, and the border between two atoms of one element moves easily.", "scale": "The calculation gives only differences, so each functional is made to match one measured line of each element, which no shift depends on: C 1s at 290.84 eV in CH4 gas (as given by Wang and Chong, 2025); O 1s at 539.9 eV in H2O gas (as given by Ozaki et al., 2016).", "known_errors": "Our lab check was on free molecules. r²SCAN missed 90 measured shifts between two gases or two atoms of one by 0.14 eV on average, or 7% of their mean size (HSE06 by 0.16 eV, RPBE by 0.21 eV and PBEsol by 0.17 eV), and by 0.8 at most, and had the right sign in 86 of the 86 of 0.2 eV or more. That met our own marks. On the molecules by which we chose the PAW files, r²SCAN's shifts differed on average from those of all-electron PySCF, whose whole core relaxes, by 0.05 eV for C (1%; 10 molecules; 0.03 eV in the final-state part alone) and 0.03 eV for O (2%; 8 molecules; 0.05 eV in the final-state part alone). A line also depends on its structure: bonds 0.02 Å shorter moved one molecule's Hf 4f by 0.22 eV.", "second_code": "PySCF repeated the shifts on the same structures, also with a spherical hole that has no spin, but always in the line's own shell, and with the whole core relaxed. Its r²SCAN has all electrons, scalar relativity (X2C), and Dyall's triple-zeta basis, with its core functions on the hole's atom. That missed 84 of our check's measured shifts by 0.14 eV on average, or 7%, where VASP's r²SCAN missed them by 0.13. Its CCSD(T) correlates the valence of a Hartree–Fock state, in which our own script holds the hole as a fixed potential. It has no relativity, and def2-TZVP, which is uncontracted on the hole's atom. That missed 59 of our check's measured shifts by 0.07 eV on average, or 3%, where VASP's r²SCAN missed them by 0.10.", "lines": [{"line": "C 1s", "atom": "C1", "which_is": "C bonded to 3 H and C", "atoms_like_it_with_itself": 2, "bond_lengths_ang": {"H": [1.09, 1.09, 1.09], "C": [1.51]}, "binding_energy_eV": {"r²SCAN": 291.13, "HSE06": 291.17, "RPBE": 291.06, "PBEsol": 291.13}, "shifts": [{"from": "free CH4's C bonded to 4 H", "eV": {"r²SCAN": 0.29, "HSE06": 0.32, "RPBE": 0.22, "PBEsol": 0.29}, "initial-state_part_in_r²SCAN_eV": 0.76, "final-state_part_in_r²SCAN_eV": -0.47}], "that_shift_in_PySCF": {"eV": {"r²SCAN": 0.28, "CCSD(T)": 0.29}}, "in_r²SCAN": {"bader_charge_without_and_with_the_hole_e": [-0.04, -1.11]}}, {"line": "C 1s", "atom": "C2", "which_is": "C bonded to O and 2 C", "atoms_like_it_with_itself": 1, "bond_lengths_ang": {"O": [1.21], "C": [1.51, 1.51]}, "binding_energy_eV": {"r²SCAN": 293.7, "HSE06": 293.83, "RPBE": 293.5, "PBEsol": 293.7}, "shifts": [{"from": "free CH4's C bonded to 4 H", "eV": {"r²SCAN": 2.86, "HSE06": 2.99, "RPBE": 2.66, "PBEsol": 2.86}, "initial-state_part_in_r²SCAN_eV": 3.16, "final-state_part_in_r²SCAN_eV": -0.3}], "that_shift_in_PySCF": {"eV": {"r²SCAN": 2.83, "CCSD(T)": 2.89}}, "in_r²SCAN": {"bader_charge_without_and_with_the_hole_e": [1.03, -0.01]}}, {"line": "O 1s", "atom": "O3", "which_is": "O bonded to C", "atoms_like_it_with_itself": 1, "bond_lengths_ang": {"C": [1.21]}, "binding_energy_eV": {"r²SCAN": 537.78, "HSE06": 537.8, "RPBE": 537.75, "PBEsol": 537.88}, "shifts": [{"from": "free H2O's O bonded to 2 H", "eV": {"r²SCAN": -2.12, "HSE06": -2.1, "RPBE": -2.15, "PBEsol": -2.02}, "initial-state_part_in_r²SCAN_eV": -0.48, "final-state_part_in_r²SCAN_eV": -1.64}], "that_shift_in_PySCF": {"eV": {"r²SCAN": -2.12, "CCSD(T)": -1.83}}, "in_r²SCAN": {"bader_charge_without_and_with_the_hole_e": [-1.16, -0.64]}}], "agreement_of_the_functionals": {"shifts_whose_sign_they_agree_on": 3, "shifts_whose_sign_they_disagree_on": 0, "their_mean_span": "0.19 eV, or 11% of the shifts' mean size"}, "structure": {"about": "In Å. The atoms with lines are numbered.", "atoms": ["C1 0.00 0.00 0.00", "C2 1.35 -0.65 0.19", "O3 1.46 -1.80 0.53", "C 2.55 0.22 -0.09", "H 2.46 0.70 -1.07", "H 2.59 1.02 0.65", "H 3.46 -0.37 -0.04", "H -0.05 0.95 0.53", "H -0.79 -0.66 0.34", "H -0.15 0.23 -1.06"]}, "run_times": ["a molecule's ground state and core hole in PySCF, in r²SCAN, 3 runs (10 atoms): 79 to 83 s each on 16 vCPUs (AMD EPYC).", "a molecule's ground state and core hole in PySCF, in CCSD(T), 3 runs (10 atoms): 131 to 209 s each on 16 vCPUs (AMD EPYC, Intel Xeon)."]}